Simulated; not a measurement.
{"formula": "MnSn2I6", "space_group": "P-31m", "property": "one free layer's structure and bands, and the energy to peel it off the crystal", "method": {"name": "r²SCAN+U+rVV10 (U = 1.7 eV on Mn), with HSE06 for the gap that is marked so", "program": "dft", "known_error": "Layers with moments or a Hubbard U are all but untested against measurement, and in our tests of r²SCAN+rVV10 on others its exfoliation energies lay within the wide scatter of measurements for three crystals and 35% under the one measurement for a fourth, the gaps of 11 monolayers were on average a fifth narrower than tunnelling spectra give on a substrate (which itself narrows them), and the ionisation energies of three dichalcogenides were within 0.15 eV of the usual values on a substrate, so that with the narrow gaps their affinities came out 0.4 to 0.6 eV too large, while wide-gap BN's ionisation energy was 1.5 eV too small. Those tests were all without HSE06."}, "notes": ["The gap is called direct or indirect in the zone of the layer's magnetic cell.", "The layer's gap and levels depend on the Hubbard U, and on the program: in our tests on three such layers, two programs' gaps differed by 0.03 to 0.5 eV.", "The layer's other figures leave out spin–orbit coupling.", "The free layer keeps the order of spins that it has within the crystal, and no other was tried.", "The shortest contact between the crystal's layers is I–I.", "The layer was relaxed with about 14 Å of vacuum between its images, keeping its symmetry, and wasn't tested for distortions or unstable vibrations. Its cell is converged to about 0.3% by its stress, with any steps made between relaxations in fixed cells.", "The space group and the ground state are the bulk crystal's, as are the sizes of the errors in the later notes, though their warnings about the method hold for the layer too.", "The remaining notes are on the crystal's structure and ground state.", "In our tests on five chlorides and bromides, the gap in r²SCAN with a U was up to 1.5 eV too narrow.", "With spin–orbit coupling a gap in r²SCAN+U+rVV10 is usually too narrow, so it needn't be nearer the real one than the gap without.", "r²SCAN+U+rVV10 can choose the wrong magnetic order, or give one to a crystal that really has none."], "caution": "Some of these results are doubtful; see the notes after them.", "structure": {"free_layer": {"layer_group_in_its_standard_setting": "p-31m", "cell": {"a": 7.619, "b": 13.196, "gamma": 90.0}, "columns": ["element", "x", "y", "height_Å", "moment_within_its_sphere_μB"], "atoms": [["Mn", 0.0, 0.0, 0.0, -4.64], ["Mn", 0.5, 0.5, 0.0, 4.64], ["Sn", 0.0, 0.3334, 0.0, 0.0], ["Sn", 0.0, 0.6666, 0.0, 0.0], ["Sn", 0.5, 0.1666, 0.0, 0.0], ["Sn", 0.5, 0.8334, 0.0, 0.0], ["I", 0.3092, 0.0, -1.766, -0.02], ["I", 0.8092, 0.5, -1.766, 0.02], ["I", 0.3455, 0.3454, -1.765, 0.02], ["I", 0.3455, 0.6546, -1.765, 0.02], ["I", 0.8455, 0.1546, -1.765, -0.02], ["I", 0.8455, 0.8454, -1.765, -0.02], ["I", 0.1545, 0.1546, 1.765, -0.02], ["I", 0.1545, 0.8454, 1.765, -0.02], ["I", 0.6545, 0.3454, 1.765, 0.02], ["I", 0.6545, 0.6546, 1.765, 0.02], ["I", 0.1908, 0.5, 1.766, 0.02], ["I", 0.6908, 0.0, 1.766, -0.02]], "relaxed_in": "r²SCAN+U+rVV10 (U = 1.7 eV on Mn)"}, "bulk_crystal": {"cell": {"a": 7.619, "c": 6.951}, "sites": [["Mn", "1a", 0, 0, 0], ["Sn", "2c", "1/3", "2/3", 0], ["I", "6k", 0.3101, 0, 0.2536]], "relaxed_in": "r²SCAN+U+rVV10 (U = 1.7 eV on Mn)", "starting_structure": "a calculated one from the Alexandria database"}}, "values": {"exfoliation_energy_meV_per_Å2": 11.7, "exfoliation_energy_meV_per_atom": 65, "exfoliation_energy_from_a_better_stacking_meV_per_Å2": 12.0, "layer_band_gap_eV": 2.5, "layer_gap_is_direct": null, "layer_least_direct_gap_eV": 2.51, "layer_least_direct_gap_at": "Γ", "layer_band_gap_hse06_eV": 2.86, "layer_band_gap_with_spin_orbit_eV": 2.39, "layer_ionisation_energy_eV": 5.9, "layer_electron_affinity_eV": 3.39, "layer_magnetic_order": "antiferromagnetic", "layer_thickness_between_outermost_nuclei_Å": 3.53, "layer_strain_when_freed_percent": 0.0, "layer_spacing_in_the_crystal_Å": 6.95, "shortest_contact_between_layers_Å": 4.16}, "ground_state": {"method": "r²SCAN+U+rVV10", "program": "dft", "energy_above_hull_meV_per_atom": 10, "magnetic_order": "antiferromagnetic"}, "notes_on_the_results": {"notes": ["Those differ slightly, which adds to the error of any difference between the runs, and can by itself fail a check.", "By an estimate from runs of rigid layers, the crystal would gain 0.3 meV/Å² by sliding its layers to another stacking.", "The layer's gap comes out indirect, with its valence top at S and its conduction bottom at Γ, but by under 0.1 eV, too little for the method to settle.", "In HSE06, by the DFT code, at the same positions and without spin–orbit coupling, the layer's gap is 2.86 eV. The crystal's gap in HSE06 is 2.67 eV.", "In the DFT code's r²SCAN+U+rVV10, the layer's gap is 2.39 eV with spin–orbit coupling and 2.50 eV without. The edges weren't searched for, so the gap with it may be narrower. The run with the coupling was started with the spins along the layer's normal.", "The cell given is the layer's magnetic one, with 2 times the area of its chemical cell.", "The remaining notes are on the crystal's structure and ground state.", "The ground state's band edges weren't searched for again with spin–orbit coupling, so its gap with that may be too wide."]}, "run_times": {"this_property": ["r²SCAN+U+rVV10 single point, 9 runs (18 atoms, spin-polarised): from 8 s (24 k-points) to 34 s (6 k-points, cell with vacuum) on 16 vCPUs, summing to 2.5 min.", "r²SCAN+U+rVV10 relaxation in a fixed cell, 3 runs (18 atoms, 6 k-points, spin-polarised, cell with vacuum, 4 steps): 16 to 35 s each on 16 vCPUs, summing to 71 s.", "r²SCAN+U+rVV10 single point with band energies, 5 runs (18 atoms, spin-polarised, cell with vacuum): from 45 s (4 k-points, bands at 11 k-points) to 1.7 min (6 k-points, bands at 32 k-points) on 16 vCPUs, summing to 5.3 min.", "HSE06 single point with band energies, 2 runs (18 atoms, bands at 3 k-points, spin-polarised): 75 s (12 k-points) and 4.4 min (4 k-points, cell with vacuum) on 32 vCPUs (Intel Xeon).", "PBEsol+U single point (18 atoms, 2 k-points, spin-polarised, cell with vacuum): 14 s on 4 vCPUs (Intel Xeon).", "HSE06 single point (18 atoms, 4 k-points, spin-polarised, cell with vacuum): 69 s on 32 vCPUs (Intel Xeon).", "PBEsol+U single point (18 atoms, 6 k-points, spin-polarised): 8 s on 4 vCPUs (Intel Xeon 6975P-C).", "HSE06 single point (18 atoms, 12 k-points, spin-polarised): 2.0 min on 32 vCPUs (AMD EPYC).", "r²SCAN+U+rVV10+SOC single point with band energies (18 atoms, 4 k-points, bands at 11 k-points, cell with vacuum): 53 s on 16 vCPUs (AMD EPYC).", "Together these used 7.3 vCPU-hours."]}}